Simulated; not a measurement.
{"formula": "PtBi", "space_group": "P6_3/mmc", "property": "electric field gradients and quadrupole couplings", "method": {"name": "r²SCAN", "program": "dft", "known_error": "In our tests on 74 crystals, 83 quadrupole couplings of various elements lay typically 10% from the measured ones, and within 25% four times in five, though small ones can be far off."}, "notes": ["The gradients are for atoms at rest. Vzz is the tensor's principal value of largest size. A coupling is the size of eQVzz/h, for the isotope's tabulated quadrupole moment Q (Stone, IAEA, INDC(NDS)-0833, 2021, and for Bi arXiv:2503.19488). The gradients are calculated with harder PAW data than usual, which can change the gradients at elements other than Bi by about a tenth.", "Spin–orbit coupling is left out, which can move the gradients at and beside Pt and Bi. In our tests it moved some heavy elements' by next to nothing, and Bi's in Bi₂Se₃ by over half."], "caution": "Some of these results are doubtful; see the notes after them.", "values": {"sites": {"Pt": {"Vzz_1e21_V_per_m2": null}, "Bi": {"Vzz_1e21_V_per_m2": 0.95, "asymmetry": 0.0, "Vzz_axis": "along c", "isotope": "209Bi", "quadrupole_coupling_size_MHz": 9.67, "highest_NQR_line_MHz": 1.61}}}, "structure": {"cell": {"a": 4.38, "c": 5.539}, "sites": [["Pt", "2a", 0, 0, 0], ["Bi", "2c", "1/3", "2/3", 0.25]], "relaxed_in": "r²SCAN", "starting_structure": "a measured one from the Crystallography Open Database"}, "ground_state": {"method": "r²SCAN", "program": "dft", "energy_above_hull_meV_per_atom": 0, "magnetic_order": "none"}, "notes_on_the_results": {"notes": ["In 10²¹ V/m², Vzz comes out as −17.6 (asymmetry 0.00) at Pt. That isn't given as a value, since it's what is left of large parts that cancel, on which our codes have disagreed.", "At Bi, a coarser mesh of k-points changes the gradient by 13%.", "By Löwdin's projections, Bi's p orbital along the axis of Vzz holds 1.01 electrons, and the two across it 1.03 each on average. These counts move charge from anions to cations, so they compare only between sites with like neighbours, and to about 0.03 electron. So small an imbalance says little about the gradient.", "The remaining notes are on the crystal's structure and ground state.", "Learned potentials relaxed some other structures of this formula and put them higher, and DFT didn't calculate them, so one may still be lower."]}, "run_times": {"this_property": ["r²SCAN single point with electric field gradients (4 atoms, 13,520 k-points, 800 eV cutoff): 19 s on 16 vCPUs (AMD EPYC).", "r²SCAN single point with electric field gradients (4 atoms, 5,415 k-points, 800 eV cutoff): 18 s on 4 vCPUs (AMD EPYC).", "r²SCAN single point (4 atoms, 2,700 k-points): 20 s on 4 vCPUs (Intel Xeon).", "Together these used 7.6 vCPU-minutes."]}}